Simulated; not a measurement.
{"formula": "BaCa2Pd2", "space_group": "C2/m", "property": "electric field gradients and quadrupole couplings", "method": {"name": "r²SCAN", "program": "our DFT code", "known_error": "In our tests on 74 crystals, 83 quadrupole couplings of various elements lay typically 10% from the measured ones, and within 25% four times in five, though small ones can be far off."}, "notes": ["The gradients are for atoms at rest. Vzz is the tensor's principal value of largest size. A coupling is the size of eQVzz/h, for the isotope's tabulated quadrupole moment Q (Stone, IAEA, INDC(NDS)-0833, 2021).", "The gradient at Pd is what is left of large parts that cancel. In our repeats of gradients over 0.3 × 10²¹ V/m² that passed our other checks, our DFT code's and VASP's sizes differed by over a quarter at 3 of 36 sites of Pd and 12 of 55 of Pt."], "caution": "Some of these results are doubtful; see the notes after them.", "values": {"sites": {"Ba": {"Vzz_1e21_V_per_m2": -9.06, "asymmetry": 0.81, "Vzz_axis": "at 42° to its shortest bond (to Pd)", "isotope": "137Ba", "quadrupole_coupling_size_MHz": 51.7, "highest_NQR_line_MHz": 28.5}, "Ca": {"Vzz_1e21_V_per_m2": -2.51, "asymmetry": 0.93, "isotope": "43Ca", "quadrupole_coupling_size_MHz": 2.48, "highest_NQR_line_MHz": 0.481}, "Pd": {"Vzz_1e21_V_per_m2": 6.47, "asymmetry": 0.1, "isotope": "105Pd", "quadrupole_coupling_size_MHz": 103, "highest_NQR_line_MHz": 30.9}}}, "structure": {"cell": {"a": 12.08, "b": 4.519, "c": 5.867, "beta": 104.57}, "sites": [["Ba", "2a", 0, 0, 0], ["Ca", "4i", 0.3351, 0, 0.3913], ["Pd", "4i", 0.2818, 0, 0.8745]], "relaxed_in": "r²SCAN", "starting_structure": "a calculated one from the Alexandria database"}, "ground_state": {"method": "r²SCAN", "program": "our DFT code", "energy_above_hull_meV_per_atom": 77, "magnetic_order": "none"}, "notes_on_the_results": {"notes": ["At Ca and Pd, a coarser mesh of k-points may change the gradient by up to a quarter, or by 0.04 × 10²¹ V/m² where it is small.", "Where the asymmetry is near 1, Vzz's sign and axis say little."]}, "run_times": {"this_property": ["Our DFT code, r²SCAN single point with electric field gradients, 2 runs (5 atoms): 13 s (1,350 k-points) and 14 s (2,592 k-points) on 16 vCPUs."]}}